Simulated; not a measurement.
{"formula": "Ca4LaPd5", "space_group": "P4/mmm", "property": "optical response and colour of a metal", "method": {"name": "r²SCAN", "program": "dft", "known_error": "In our tests on 21 metals, its reflectance near 633 nm missed the measured one by 4 percentage points in the median, but by 19 to 28 in copper, TiN and AuAl₂, and in an earlier test by 38 in VN."}, "notes": ["The spectrum is that of independent particles, without local fields or spin–orbit coupling. The free electrons' damping isn't calculated, but taken as 0.1 eV. The transitions between bands are smeared by 0.1 eV, and their lifetimes, which would smooth peaks and dips, are left out.", "A reflectance is a flat surface's at normal incidence, and the colour is that of its mirror reflection in daylight. They and ε are means over polarisations. The film is free-standing and has that mean ε, and the sunlight is AM1.5G. The sphere is far smaller than the wavelength, and a value for a range is a mean over photon energy.", "r²SCAN misplaces the f levels of La, so the transitions from or to them are unreliable.", "The lowest plasmon is taken as the first energy at which ε₁ rises through zero with an ε₂ under 2, or under 5 if that zero is sharp. The strongest peak of energy loss can lie far higher. Over 8 eV ε₁ often grazes zero, so the plasmon can be many eV wide, and another zero could have counted. Its energy hasn't been tested against measurement."], "values": {"unscreened_plasma_energy_of_free_electrons_eV": 4.29, "least_unscreened_plasma_energy_over_polarisations_eV": 4.12, "polarisation_of_plasmon_and_onset": "none, as they are those of the mean ε", "lowest_plasmon_eV": 9.75, "interband_onset_eV": null, "reflectance_percent": {"450 nm": 44, "550 nm": 62, "633 nm": 66, "650 nm": 67}, "permittivity_at_633_nm": {"ε1": -9.5, "ε2": 11}, "interband_ε2": {"0.5 eV": 30, "0.75 eV": 41, "1 eV": 47, "1.25 eV": 34, "1.5 eV": 22, "2 eV": 10, "3 eV": 6.3, "5 eV": 4.8}, "plasmonic_quality_−ε1/ε2_at_633_nm": 0.87, "colour_CIELAB": {"L*": 82, "a*": -2, "b*": 16, "C*": 16}, "sunlight_absorbed_by_an_opaque_piece_percent": 36, "daylight_through_a_10_nm_film_percent": 42, "width_of_hyperbolic_range_eV": 0.0, "absorption_of_a_small_sphere_in_water_um2_per_um3": {"400 to 700 nm": 32, "700 to 1350 nm": 4.5}, "mean_interband_ε2_from_800_to_2500_nm": 36}, "structure": {"cell": {"a": 3.548, "c": 17.659}, "sites": [["Ca", "2g", 0, 0, 0.207], ["Ca", "2g", 0, 0, 0.4024], ["La", "1a", 0, 0, 0], ["Pd", "1d", 0.5, 0.5, 0.5], ["Pd", "2h", 0.5, 0.5, 0.1032], ["Pd", "2h", 0.5, 0.5, 0.3042]], "relaxed_in": "r²SCAN", "starting_structure": "a calculated one from the Alexandria database"}, "ground_state": {"method": "r²SCAN", "program": "dft", "energy_above_hull_meV_per_atom": 25, "magnetic_order": "none"}, "notes_on_the_results": {"notes": ["The free electrons' plasma energy is 4.29 eV (4.4 across c and 4.1 along c). The mean ε₁ first rises through zero at 4.21 eV, but with an ε₂ of 4.5 that is too damped to count as a plasmon. With such a loss a zero counts only if its width is under a fifth of its energy, and this one's width is 2.96 eV. The lowest zero that is sharp, or has little loss, is the plasmon at 9.75 eV.", "Up to 8 eV, the mean ε₂ of the transitions between bands has local peaks of 47 at 1.0 eV and 6.1 at 6.0 eV. It is already over 1 at 0.3 eV, the lowest energy that is looked at, so no onset is given. A clear window, in which it stays under 1 just above the plasmon, is looked for only where the plasmon lies under 5 eV.", "The absorption of a small sphere of it in water has no strong, clear peak between 0.5 and 5 eV. The sphere's plasmon needs ε₁ near −3.5 and a small ε₂.", "From 4.20 eV to 4.37 eV, ε₁ is negative for one polarisation and positive for another, and that is the widest of several such stretches. But to count as hyperbolic it has to be larger in size than ε₂ in both, and no such range is 0.05 eV wide. Within that stretch it comes nearest at 4.23 eV, where ε is 0.16 + 4.4i across c and −0.16 + 4.7i along c."]}, "run_times": {"this_property": ["r²SCAN single point with independent-particle optics (10 atoms, 288 k-points, 193 bands, k·p interpolation between the k-points): 2.6 min on 4 vCPUs (AMD EPYC)."]}}